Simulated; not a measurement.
{"formula": "SrFe2AmO6", "space_group": "Pmn2_1", "property": "magnetic ground state among collinear orders", "method": {"name": "r²SCAN+U (U = 2.5 eV on Fe)", "program": "dft", "known_error": "On oxides and halides with a U in our tests, it told rightly whether a magnet has a net moment or is an antiferromagnet in 158 of 184, missed measured ordered moments by 0.3 μB on average, and gave an order to 10 of 11 that really have none."}, "notes": ["The moments are spins alone, and a site's is that within a sphere whose radius is about 0.4 of its atom's shortest bond.", "A label such as O3 counts that element's sites, in the structure's order.", "The values with spin–orbit coupling rest on a further run, with no atom moved and the spins started along c. All the others leave it out.", "Nearly all the compounds of Am from which the hull is built are copies of like elements' compounds, so a missing competing phase is likelier than usual.", "A partly filled 5f shell has several states in r²SCAN, and a calculation can end in one that is up to 0.1 eV per atom above the lowest, with another gap and another ranking of the magnetic orders. In our tests against measurement, r²SCAN bound trivalent americium too weakly, by about 0.8 eV for each Am atom, and tetravalent by 0.4. So it can make americium divalent where it really isn't.", "The moments on americium are the spins alone, without the orbital moment. In trivalent americium, the usual kind, the orbital moment cancels the spin, so americium may really have no moment.", "The fillings of the 5f orbitals in these states weren't compared, so some of the difference between them may not be a coupling of the spins.", "r²SCAN puts the filled 5f levels of americium too high and the empty ones too low, so the real gap may be much wider than r²SCAN's, as it was by 1.5 to 2 eV in our tests of three dioxides."], "caution": "Some of these results are doubtful; see the notes after them.", "structure": {"cell": {"a": 7.745, "b": 5.577, "c": 5.476}, "sites": [["Sr", "2a", 0, 0.2284, 0], ["Fe", "4b", 0.2503, 0.7562, 0.0037], ["Am", "2a", 0, 0.7079, 0.4933], ["O", "2a", 0, 0.277, 0.4772], ["O", "2a", 0, 0.7846, 0.0884], ["O", "4b", 0.2021, 0.9258, 0.6832], ["O", "4b", 0.2473, 0.4466, 0.8102]], "relaxed_in": "r²SCAN+U (U = 2.5 eV on Fe)", "starting_structure": "a guess, made by putting other elements into another crystal's structure, with its cell estimated from like compounds, by learned potentials and a fit to DFT's volumes"}, "values": {"magnetic_order": "ferrimagnetic", "kind_of_order_is_decided_in_this_method": true, "net_moment_μB_per_formula_unit": 5.0, "magnetisation_T": 0.49, "site_moments_μB": {"Fe": [3.87, -3.87], "Am": 4.77, "O3": -0.07, "O4": -0.08}, "with_spin_orbit": {"sizes_of_spin_moments_μB": {"Fe": 3.87, "Am": 4.55}, "net_spin_moment_μB_per_formula_unit": 4.84}, "without_it_on_the_same_k_points": {"sizes_of_spin_moments_μB": {"Fe": 3.87, "Am": 4.77}, "net_spin_moment_μB_per_formula_unit": 5.0}, "list_of_orders": [{"order": "the ground state's order (spins opposed in half of the Am–Fe pairs at 3.21 Å, half at 3.36 Å, all of the Fe–Fe pairs at 3.84 Å, all at 3.89 Å, all at 3.93 Å and none of the Am–Am pairs at 5.27 Å)", "energy_meV_per_magnetic_atom": -99}, {"order": "spins opposed in half of the Am–Fe pairs at 3.21 Å, half at 3.36 Å, all of the Fe–Fe pairs at 3.84 Å, all at 3.89 Å, all at 3.93 Å and all of the Am–Am pairs at 5.27 Å", "energy_meV_per_magnetic_atom": -93}, {"order": "spins opposed in half of the Am–Fe pairs at 3.21 Å, half at 3.36 Å, all of the Fe–Fe pairs at 3.84 Å, none at 3.89 Å, all at 3.93 Å and none of the Am–Am pairs at 5.27 Å", "energy_meV_per_magnetic_atom": -64}, {"order": "Am opposed to Fe (spins opposed in all of the Am–Fe pairs at 3.21 Å, all at 3.36 Å, none of the Fe–Fe pairs at 3.84 Å, none at 3.89 Å, none at 3.93 Å and none of the Am–Am pairs at 5.27 Å)", "energy_meV_per_magnetic_atom": -15.6}, {"order": "parallel spins", "energy_meV_per_magnetic_atom": 0}]}, "ground_state": {"method": "r²SCAN+U", "program": "dft", "energy_above_hull_meV_per_atom": 43}, "notes_on_the_results": {"notes": ["By their coarse meshes of k-points, the list's energies can be several meV off.", "Spins are opposed in half of the Am–Fe pairs at 3.23 Å and in half at 3.32 Å. The pairs that O bridges at over 140° are Fe–O–Fe at 3.87 Å (141 to 166°) and 3.96 Å (155°), all opposed; and Am–O–Am at 5.28 Å (164°), all parallel.", "This is the lowest state found from 20 collinear starts. The list's distances and energies, per Fe or Am atom, are from rougher runs with fewer k-points, on the structure relaxed from parallel spins. With the two compared states relaxed and with the full k-points, this state lies 152 meV per Fe or Am atom below parallel spins. The list leaves out further states, from −63 up. In the list, the states at −64, −15.6 and 0 are metals."]}}